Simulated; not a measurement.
{"material": "amorphous Hf₄₆Al₃₀Si₂₄ oxide", "nominal_atomic_percent": {"Al": 10.53, "Hf": 16.14, "O": 64.91, "Si": 8.42}, "how_its_cells_were_made": "The learned potential PET-MAD-S 1.6 cooled 6 melts of about 99 atoms (starting temperature 3900 to 4500 K) at 86 to 99 K/ps, with its pressure corrected to DFT's, to 45% of their starting temperature, and then to 300 K in a few ps. VASP, in r²SCAN+rVV10 without spin, then relaxed each glass's atoms and volume at 0 K. Springs kept the hot anions from pairing. So fast a quench leaves more disorder than a real glass has, and the composition may really crystallise or unmix.", "cell": "Number 4 of 6. One cell's values scatter about the glass's.", "atoms_in_the_cell": {"Al": 10, "Hf": 16, "O": 65, "Si": 9}, "structure": {"method": "A learned potential's quench, last relaxed in r²SCAN+rVV10 by our DFT code.", "cubic_cell_side_angstrom": 10.493, "positions_angstrom": {"Al": [[9.06, 5.12, 5.12], [7.24, 0.85, 7.29], [1.49, 2.1, 6.91], [6.62, 2.99, 8.95], [2.32, 9.06, 6.55], [9.64, 2.1, 5.56], [3.26, 3.34, 3.42], [6.34, 8.51, 8.29], [0.83, 2.14, 0.44], [1.02, 1.45, 3.66]], "Hf": [[7.88, 0.12, 3.79], [6.33, 2.55, 1.47], [3.69, 6.83, 9.46], [5.17, 5.59, 2.69], [10.35, 6.73, 0.22], [6.08, 3.0, 5.37], [2.36, 7.95, 2.2], [4.53, 0.45, 3.53], [4.85, 8.18, 4.89], [9.37, 8.31, 7.09], [7.1, 6.09, 10.17], [4.22, 0.75, 7.17], [9.74, 0.55, 8.99], [9.46, 3.58, 8.24], [6.82, 5.98, 6.79], [1.93, 9.38, 9.63]], "O": [[4.82, 1.41, 5.34], [0.74, 6.05, 1.86], [8.53, 7.68, 0.39], [1.62, 6.39, 9.63], [10.24, 1.66, 7.26], [2.81, 7.43, 5.49], [3.32, 8.25, 0.33], [0.94, 6.28, 7.04], [7.53, 4.59, 8.25], [0.1, 9.0, 8.62], [3.71, 9.1, 3.2], [1.04, 3.74, 7.95], [2.85, 8.31, 8.13], [6.08, 9.7, 4.37], [8.51, 10.05, 7.45], [4.73, 3.94, 4.17], [2.94, 1.65, 3.55], [8.33, 2.65, 1.57], [1.68, 3.95, 3.15], [3.03, 5.24, 8.1], [3.87, 5.27, 0.13], [8.8, 5.23, 0.82], [1.14, 0.69, 9.88], [8.68, 6.61, 5.98], [5.86, 2.25, 7.45], [5.16, 4.59, 6.69], [6.03, 6.54, 1.18], [0.78, 1.5, 1.97], [9.48, 4.59, 3.28], [2.15, 0.37, 7.25], [7.86, 7.41, 8.22], [6.9, 4.35, 2.55], [9.48, 3.79, 6.15], [8.07, 1.97, 8.45], [0.64, 8.62, 6.04], [3.85, 9.68, 5.91], [0.95, 2.34, 5.24], [0.54, 5.83, 4.61], [5.6, 6.68, 8.8], [9.12, 9.24, 4.75], [4.71, 0.88, 1.45], [2.69, 4.82, 5.62], [3.85, 0.1, 9.35], [5.86, 7.78, 6.61], [6.36, 1.67, 3.35], [8.66, 10.3, 10.38], [5.81, 6.6, 4.21], [1.22, 10.36, 4.37], [9.49, 1.36, 3.95], [7.33, 4.62, 5.27], [6.44, 4.04, 10.41], [0.88, 8.43, 0.66], [3.92, 2.57, 9.97], [10.08, 5.43, 9.0], [1.78, 3.62, 0.38], [9.96, 2.5, 9.87], [5.94, 10.17, 7.66], [6.46, 8.89, 10.05], [7.73, 1.54, 5.7], [0.72, 8.1, 3.36], [7.58, 9.67, 2.05], [3.23, 2.72, 7.06], [6.16, 1.55, 10.1], [4.2, 3.56, 1.84], [3.32, 6.35, 2.79]], "Si": [[0.63, 5.1, 3.13], [3.58, 4.3, 6.88], [3.36, 3.79, 0.41], [4.59, 1.11, 10.34], [1.8, 6.18, 5.66], [0.25, 9.12, 4.49], [8.43, 4.19, 2.0], [7.74, 9.16, 0.51], [1.23, 5.35, 8.38]]}}, "density": {"method": "The volume that VASP's r²SCAN+rVV10 gave after the learned potential's quench.", "known_error": "It was 4% from the measured density (root mean square) in 45 oxide glasses and dense films.", "g_per_cm3": 6.35}, "thermal_conductivity": {"method": "Calculated by the harmonic theory of Allen and Feldman, in r²SCAN+rVV10 without spin, by our plane-wave PAW DFT code. That relaxed the cell's atoms again at its volume, to 0.003 eV/Å, and found its force constants by perturbation theory, at 500 eV and Γ. They were interpolated to 4×4×4 wavevectors, with the long-ranged forces of the Born charges. A mode's diffusivity sums its couplings to the others by the heat flux, and we gave that sum's delta function a Gaussian's standard deviation of 1.4 meV, which is four spacings of the lower half of the modes. The modes have Bose–Einstein statistics, and the structure is frozen at every temperature. Anharmonicity, the long free paths of sound waves, any electrons' heat and a film's interfaces are left out.", "known_error": "It usually reads low, and it failed its check on films. For about 55 bulk oxide glasses at room temperature, it gave a median 0.8 of the measured value, and 0.65 to 1.1 for eight in ten. About a quarter of those were measured as diffusivities, which we multiplied by our own heat capacities. For 19 oxide and nitride films the median was 0.8 too, but that range was 0.5 to 1.6, and it predicted the changes between one laboratory's films no better than assuming none. In–Zn and In–Ga–Zn oxides read 0.45 to 0.75, and no oxide of Hf or Zr could be checked. Other temperatures are nearly unchecked, and the cold values can be much lower still, as Si₃N₄'s was at 100 K.", "at_300_k_w_per_m_k": 0.82, "along_x_y_and_z_at_300_k_w_per_m_k": [0.799, 0.837, 0.825], "by_temperature_w_per_m_k": {"100 K": 0.366, "150 K": 0.528, "200 K": 0.655, "250 K": 0.75, "300 K": 0.82, "400 K": 0.912, "500 K": 0.966, "600 K": 1.0}}, "dielectric_response": {"method": "Perturbation theory in r²SCAN+rVV10 by our DFT code, on a shifted 2×2×2 mesh, with the ions' part from the harmonic modes at Γ. One soft mode can dominate that part in a cell.", "known_error": "These weren't themselves checked against measurements. In 356 oxide cells both constants were a median 2% above those of a method in VASP, whose static constant erred by about 25% against measured oxides. That one was 1.6 to 1.8 times too high for five of nine films with much La or Zr, and only 0.4 to 0.6 of the four highest measured constants, those of Nb₂O₅, SrTa₂O₆, LaLuO₃ and a bismuth borate.", "electronic_dielectric_constant": 3.54, "static_dielectric_constant": 13.5, "mean_born_charges_e": {"Al": 2.99, "Hf": 4.82, "O": -2.13, "Si": 3.48}}, "run_times": ["r²SCAN+rVV10 relaxation, perturbation theory with a field and Allen–Feldman sums in our DFT code (100 atoms): 672 s on 16 vCPUs (AMD EPYC)."]}